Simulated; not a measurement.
{"series": "the dangling bonds of one stack, in a stack of nitrided SiO₂ on Si(110)", "what_changes": "its site", "about": "These values are gathered from the members' own records, and the series may have further members that aren't given here. A pair of members is compared in the methods that have both. The methods disagree on it if two put it in opposite orders, each by more than any stated margin, and it's otherwise too close to tell if one is within that margin. Signs are counted likewise. A percentage is null where the mean size is within the margin. Agreement between methods doesn't show that they're right.", "quantities": [{"quantity": "the level +1/0, in eV over the valence edge of Si", "methods_and_checks": ["Plane-wave PAW DFT, with waves that fade out about a cutoff of 510 eV and end at 561, the one k-point (¼, ¼, ¼) and 0.01 eV of Gaussian smearing. The meta-GGA r²SCAN and the screened hybrid HSE06 each relaxed all the atoms, at a fixed lattice. Each cell is a periodic stack of 200 to 350 atoms or so, and a charge's images are corrected for in a model of layered dielectrics. Each charge has the lowest form that a search found near that site with the charge kept at the defect. Where a level lies outside the stack's gap, one of its charges is only metastable, and may lie several eV over a form that gives its carrier to the bands. A layer's band edges are calculated apart, in the same functional on a k-mesh, and lined up by the potential at its inner atoms. They are the bulk material's, and lack a thin layer's confinement, though a monolayer's are those of the lone sheet. A crystal's have r²SCAN's shift from spin–orbit coupling, which nothing else has, and a glass's lie in the tails of its bands. Against 10 measured levels of dangling bonds at Si and SiC under SiO₂, HSE06 was 0.58 eV off on average (28% of the gap). That failed our check, as it did no better between like cases than predicting no change. On Si its +1/0 levels were on average 0.31 eV too low (28%), and its 0/−1 levels 0.13 eV too high (12%). On SiC those of a C adatom over a second-layer C, which may not be the measured centre, were 2.01 eV too high (62%). Against 46 measured levels of main-group defects in bulk crystals, placed in the middle of such stacks' channels, HSE06 gave a value for 43, and was 0.13 eV off on average (7% of the gap). That missed our marks, but beat predicting no change between like cases. Against 24 measured levels of transition metals placed likewise, HSE06 was 0.18 eV off on average (13% of the gap). That passed our check. Against 9 measured levels in insulators, which are less surely assigned, HSE06 gave a value for 7, and was 0.54 eV off on average (8% of the insulator's calculated gap), mostly too low. That missed our marks, but beat predicting no change between like cases. Against 36 measured valence offsets at insulators, HSE06 was 0.73 eV off on average (36% of their size), mostly too low. That missed our marks, but beat predicting no change between like cases. HSE06's isotropic hyperfine couplings were a median of 22% from 9 measured ones. That missed our marks, but beat predicting no change between like cases."], "members": [{"member": "a dangling bond on N, backed by two Si, 0.2 Å into the Si from interface 2, Si(110) under nitrided SiO₂ (at H131)", "note": "In HSE06's charge +1 and 0 every held start rebonded, so that the defect left the site at which it was made, or spread into the glass. A level to a charge that stayed includes that rearrangement, which needn't be undone when the carrier returns.", "HSE06": 0.59, "HISS": 0.67, "TASK": 0.4, "r²SCAN": 0.34}, {"member": "a dangling bond on Si, backed by three O, 6.1 Å into the amorphous SiO₂ from interface 1, Si(110) under nitrided SiO₂ (at H133)", "note": "In HSE06 the search found a lower electronic state for charge −1, whose energy is given without a relaxation of its own. In charge +1 the atoms ended in different forms in HSE06 and r²SCAN, so part of their difference is one of structure. In HSE06 a small part of charge −1 lies in the stack's own bands. In HSE06 charge −1 has a partly filled orbital.", "HSE06": 0.36, "HISS": 0.59, "TASK": 0.0, "r²SCAN": 0.08}, {"member": "a dangling bond on Si, backed by three Si (a centre of the Pb family), 0.8 Å into the Si from interface 1, Si(110) under nitrided SiO₂ (at H121)", "HSE06": 0.1, "HISS": 0.18, "TASK": -0.22, "r²SCAN": -0.11}, {"member": "a dangling bond on Si, backed by three Si (a centre of the Pb family), 1.0 Å into the Si from interface 2, Si(110) under nitrided SiO₂ (at H122)", "HSE06": 0.08, "HISS": 0.14, "TASK": -0.23, "r²SCAN": -0.12}], "agreement": {"margin": 0.05, "HISS against HSE06": {"on_each_member's_sign": {"agree": 4, "disagree": 0}, "on_each_pair's_order": {"agree": 5, "disagree": 0, "too_close_to_tell": 1}, "mean_difference": 0.113, "mean_absolute_difference_as_percent_of_the_mean_size": 39.8, "mean_absolute_difference_in_changes_between_members_as_percent_of_their_mean_size": 28.5}, "TASK against HSE06": {"on_each_member's_sign": {"agree": 1, "disagree": 2, "too_close_to_tell": 1}, "on_each_pair's_order": {"agree": 5, "disagree": 0, "too_close_to_tell": 1}, "mean_difference": -0.295, "mean_absolute_difference_as_percent_of_the_mean_size": 104.4, "mean_absolute_difference_in_changes_between_members_as_percent_of_their_mean_size": 29.1}, "r²SCAN against HSE06": {"on_each_member's_sign": {"agree": 2, "disagree": 2}, "on_each_pair's_order": {"agree": 5, "disagree": 0, "too_close_to_tell": 1}, "mean_difference": -0.235, "mean_absolute_difference_as_percent_of_the_mean_size": 83.2, "mean_absolute_difference_in_changes_between_members_as_percent_of_their_mean_size": 15.6}}}, {"quantity": "the level 0/−1, in eV over the valence edge of Si", "methods_and_checks": ["Plane-wave PAW DFT, with waves that fade out about a cutoff of 510 eV and end at 561, the one k-point (¼, ¼, ¼) and 0.01 eV of Gaussian smearing. The meta-GGA r²SCAN and the screened hybrid HSE06 each relaxed all the atoms, at a fixed lattice. Each cell is a periodic stack of 200 to 350 atoms or so, and a charge's images are corrected for in a model of layered dielectrics. Each charge has the lowest form that a search found near that site with the charge kept at the defect. Where a level lies outside the stack's gap, one of its charges is only metastable, and may lie several eV over a form that gives its carrier to the bands. A layer's band edges are calculated apart, in the same functional on a k-mesh, and lined up by the potential at its inner atoms. They are the bulk material's, and lack a thin layer's confinement, though a monolayer's are those of the lone sheet. A crystal's have r²SCAN's shift from spin–orbit coupling, which nothing else has, and a glass's lie in the tails of its bands. Against 10 measured levels of dangling bonds at Si and SiC under SiO₂, HSE06 was 0.58 eV off on average (28% of the gap). That failed our check, as it did no better between like cases than predicting no change. On Si its +1/0 levels were on average 0.31 eV too low (28%), and its 0/−1 levels 0.13 eV too high (12%). On SiC those of a C adatom over a second-layer C, which may not be the measured centre, were 2.01 eV too high (62%). Against 46 measured levels of main-group defects in bulk crystals, placed in the middle of such stacks' channels, HSE06 gave a value for 43, and was 0.13 eV off on average (7% of the gap). That missed our marks, but beat predicting no change between like cases. Against 24 measured levels of transition metals placed likewise, HSE06 was 0.18 eV off on average (13% of the gap). That passed our check. Against 9 measured levels in insulators, which are less surely assigned, HSE06 gave a value for 7, and was 0.54 eV off on average (8% of the insulator's calculated gap), mostly too low. That missed our marks, but beat predicting no change between like cases. Against 36 measured valence offsets at insulators, HSE06 was 0.73 eV off on average (36% of their size), mostly too low. That missed our marks, but beat predicting no change between like cases. HSE06's isotropic hyperfine couplings were a median of 22% from 9 measured ones. That missed our marks, but beat predicting no change between like cases."], "members": [{"member": "a dangling bond on N, backed by two Si, 0.2 Å into the Si from interface 2, Si(110) under nitrided SiO₂ (at H131)", "note": "In HSE06's charge +1 and 0 every held start rebonded, so that the defect left the site at which it was made, or spread into the glass. A level to a charge that stayed includes that rearrangement, which needn't be undone when the carrier returns.", "HSE06": 1.39, "HISS": 1.7, "TASK": 1.13, "r²SCAN": 1.12}, {"member": "a dangling bond on Si, backed by three O, 6.1 Å into the amorphous SiO₂ from interface 1, Si(110) under nitrided SiO₂ (at H133)", "note": "In HSE06 the search found a lower electronic state for charge −1, whose energy is given without a relaxation of its own. In charge +1 the atoms ended in different forms in HSE06 and r²SCAN, so part of their difference is one of structure. In HSE06 a small part of charge −1 lies in the stack's own bands. In HSE06 charge −1 has a partly filled orbital.", "HSE06": 2.06, "HISS": 2.5, "TASK": 2.01}, {"member": "a dangling bond on Si, backed by three Si (a centre of the Pb family), 0.8 Å into the Si from interface 1, Si(110) under nitrided SiO₂ (at H121)", "HSE06": 0.96, "HISS": 1.31, "TASK": 0.7, "r²SCAN": 0.7}, {"member": "a dangling bond on Si, backed by three Si (a centre of the Pb family), 1.0 Å into the Si from interface 2, Si(110) under nitrided SiO₂ (at H122)", "HSE06": 0.92, "HISS": 1.25, "TASK": 0.64, "r²SCAN": 0.67}], "agreement": {"margin": 0.05, "HISS against HSE06": {"on_each_member's_sign": {"agree": 4, "disagree": 0}, "on_each_pair's_order": {"agree": 5, "disagree": 0, "too_close_to_tell": 1}, "mean_difference": 0.358, "mean_absolute_difference_as_percent_of_the_mean_size": 26.8, "mean_absolute_difference_in_changes_between_members_as_percent_of_their_mean_size": 10.6}, "TASK against HSE06": {"on_each_member's_sign": {"agree": 4, "disagree": 0}, "on_each_pair's_order": {"agree": 5, "disagree": 0, "too_close_to_tell": 1}, "mean_difference": -0.213, "mean_absolute_difference_as_percent_of_the_mean_size": 15.9, "mean_absolute_difference_in_changes_between_members_as_percent_of_their_mean_size": 17.9}, "r²SCAN against HSE06": {"on_each_member's_sign": {"agree": 3, "disagree": 0}, "on_each_pair's_order": {"agree": 2, "disagree": 0, "too_close_to_tell": 1}, "mean_difference": -0.26, "mean_absolute_difference_as_percent_of_the_mean_size": 23.9, "mean_absolute_difference_in_changes_between_members_as_percent_of_their_mean_size": 4.3}}}, {"quantity": "the formation energy of charge +1, in eV, from the site with its H, with atoms exchanged with their elements and the Fermi level at the valence edge of Si", "methods_and_checks": ["Plane-wave PAW DFT, with waves that fade out about a cutoff of 510 eV and end at 561, the one k-point (¼, ¼, ¼) and 0.01 eV of Gaussian smearing. The meta-GGA r²SCAN and the screened hybrid HSE06 each relaxed all the atoms, at a fixed lattice. Each cell is a periodic stack of 200 to 350 atoms or so, and a charge's images are corrected for in a model of layered dielectrics. Each charge has the lowest form that a search found near that site with the charge kept at the defect. Where a level lies outside the stack's gap, one of its charges is only metastable, and may lie several eV over a form that gives its carrier to the bands. A layer's band edges are calculated apart, in the same functional on a k-mesh, and lined up by the potential at its inner atoms. They are the bulk material's, and lack a thin layer's confinement, though a monolayer's are those of the lone sheet. A crystal's have r²SCAN's shift from spin–orbit coupling, which nothing else has, and a glass's lie in the tails of its bands. Against 10 measured levels of dangling bonds at Si and SiC under SiO₂, HSE06 was 0.58 eV off on average (28% of the gap). That failed our check, as it did no better between like cases than predicting no change. On Si its +1/0 levels were on average 0.31 eV too low (28%), and its 0/−1 levels 0.13 eV too high (12%). On SiC those of a C adatom over a second-layer C, which may not be the measured centre, were 2.01 eV too high (62%). Against 46 measured levels of main-group defects in bulk crystals, placed in the middle of such stacks' channels, HSE06 gave a value for 43, and was 0.13 eV off on average (7% of the gap). That missed our marks, but beat predicting no change between like cases. Against 24 measured levels of transition metals placed likewise, HSE06 was 0.18 eV off on average (13% of the gap). That passed our check. Against 9 measured levels in insulators, which are less surely assigned, HSE06 gave a value for 7, and was 0.54 eV off on average (8% of the insulator's calculated gap), mostly too low. That missed our marks, but beat predicting no change between like cases. Against 36 measured valence offsets at insulators, HSE06 was 0.73 eV off on average (36% of their size), mostly too low. That missed our marks, but beat predicting no change between like cases. HSE06's isotropic hyperfine couplings were a median of 22% from 9 measured ones. That missed our marks, but beat predicting no change between like cases."], "members": [{"member": "a dangling bond on N, backed by two Si, 0.2 Å into the Si from interface 2, Si(110) under nitrided SiO₂ (at H131)", "note": "In HSE06's charge +1 and 0 every held start rebonded, so that the defect left the site at which it was made, or spread into the glass. A level to a charge that stayed includes that rearrangement, which needn't be undone when the carrier returns.", "HSE06": 0.56, "HISS": 0.54, "r²SCAN": 0.68}, {"member": "a dangling bond on Si, backed by three O, 6.1 Å into the amorphous SiO₂ from interface 1, Si(110) under nitrided SiO₂ (at H133)", "note": "In HSE06 the search found a lower electronic state for charge −1, whose energy is given without a relaxation of its own. In charge +1 the atoms ended in different forms in HSE06 and r²SCAN, so part of their difference is one of structure. In HSE06 a small part of charge −1 lies in the stack's own bands. In HSE06 charge −1 has a partly filled orbital.", "HSE06": 1.58, "HISS": 1.44, "r²SCAN": 1.8}, {"member": "a dangling bond on Si, backed by three Si (a centre of the Pb family), 0.8 Å into the Si from interface 1, Si(110) under nitrided SiO₂ (at H121)", "HSE06": 1.05, "HISS": 1.04, "r²SCAN": 1.2}, {"member": "a dangling bond on Si, backed by three Si (a centre of the Pb family), 1.0 Å into the Si from interface 2, Si(110) under nitrided SiO₂ (at H122)", "HSE06": 1.07, "HISS": 1.07, "r²SCAN": 1.2}], "agreement": {"margin": 0.05, "all methods": {"on_each_member's_sign": {"agree": 4, "disagree": 0}, "on_each_pair's_order": {"agree": 5, "disagree": 0, "too_close_to_tell": 1}}, "HISS against HSE06": {"on_each_member's_sign": {"agree": 4, "disagree": 0}, "on_each_pair's_order": {"agree": 5, "disagree": 0, "too_close_to_tell": 1}, "mean_difference": -0.0425, "mean_absolute_difference_as_percent_of_the_mean_size": 4.0, "mean_absolute_difference_in_changes_between_members_as_percent_of_their_mean_size": 14.0}, "r²SCAN against HSE06": {"on_each_member's_sign": {"agree": 4, "disagree": 0}, "on_each_pair's_order": {"agree": 5, "disagree": 0, "too_close_to_tell": 1}, "mean_difference": 0.155, "mean_absolute_difference_as_percent_of_the_mean_size": 14.6, "mean_absolute_difference_in_changes_between_members_as_percent_of_their_mean_size": 10.4}}}, {"quantity": "the formation energy of charge 0, in eV, from the site with its H, with atoms exchanged with their elements", "methods_and_checks": ["Plane-wave PAW DFT, with waves that fade out about a cutoff of 510 eV and end at 561, the one k-point (¼, ¼, ¼) and 0.01 eV of Gaussian smearing. The meta-GGA r²SCAN and the screened hybrid HSE06 each relaxed all the atoms, at a fixed lattice. Each cell is a periodic stack of 200 to 350 atoms or so, and a charge's images are corrected for in a model of layered dielectrics. Each charge has the lowest form that a search found near that site with the charge kept at the defect. Where a level lies outside the stack's gap, one of its charges is only metastable, and may lie several eV over a form that gives its carrier to the bands. A layer's band edges are calculated apart, in the same functional on a k-mesh, and lined up by the potential at its inner atoms. They are the bulk material's, and lack a thin layer's confinement, though a monolayer's are those of the lone sheet. A crystal's have r²SCAN's shift from spin–orbit coupling, which nothing else has, and a glass's lie in the tails of its bands. Against 10 measured levels of dangling bonds at Si and SiC under SiO₂, HSE06 was 0.58 eV off on average (28% of the gap). That failed our check, as it did no better between like cases than predicting no change. On Si its +1/0 levels were on average 0.31 eV too low (28%), and its 0/−1 levels 0.13 eV too high (12%). On SiC those of a C adatom over a second-layer C, which may not be the measured centre, were 2.01 eV too high (62%). Against 46 measured levels of main-group defects in bulk crystals, placed in the middle of such stacks' channels, HSE06 gave a value for 43, and was 0.13 eV off on average (7% of the gap). That missed our marks, but beat predicting no change between like cases. Against 24 measured levels of transition metals placed likewise, HSE06 was 0.18 eV off on average (13% of the gap). That passed our check. Against 9 measured levels in insulators, which are less surely assigned, HSE06 gave a value for 7, and was 0.54 eV off on average (8% of the insulator's calculated gap), mostly too low. That missed our marks, but beat predicting no change between like cases. Against 36 measured valence offsets at insulators, HSE06 was 0.73 eV off on average (36% of their size), mostly too low. That missed our marks, but beat predicting no change between like cases. HSE06's isotropic hyperfine couplings were a median of 22% from 9 measured ones. That missed our marks, but beat predicting no change between like cases."], "members": [{"member": "a dangling bond on N, backed by two Si, 0.2 Å into the Si from interface 2, Si(110) under nitrided SiO₂ (at H131)", "note": "In HSE06's charge +1 and 0 every held start rebonded, so that the defect left the site at which it was made, or spread into the glass. A level to a charge that stayed includes that rearrangement, which needn't be undone when the carrier returns.", "HSE06": 1.15, "HISS": 1.21, "r²SCAN": 1.01}, {"member": "a dangling bond on Si, backed by three O, 6.1 Å into the amorphous SiO₂ from interface 1, Si(110) under nitrided SiO₂ (at H133)", "note": "In HSE06 the search found a lower electronic state for charge −1, whose energy is given without a relaxation of its own. In charge +1 the atoms ended in different forms in HSE06 and r²SCAN, so part of their difference is one of structure. In HSE06 a small part of charge −1 lies in the stack's own bands. In HSE06 charge −1 has a partly filled orbital.", "HSE06": 1.94, "HISS": 2.02, "r²SCAN": 1.88}, {"member": "a dangling bond on Si, backed by three Si (a centre of the Pb family), 0.8 Å into the Si from interface 1, Si(110) under nitrided SiO₂ (at H121)", "HSE06": 1.15, "HISS": 1.21, "r²SCAN": 1.09}, {"member": "a dangling bond on Si, backed by three Si (a centre of the Pb family), 1.0 Å into the Si from interface 2, Si(110) under nitrided SiO₂ (at H122)", "HSE06": 1.15, "HISS": 1.21, "r²SCAN": 1.08}], "agreement": {"margin": 0.05, "all methods": {"on_each_member's_sign": {"agree": 4, "disagree": 0}, "on_each_pair's_order": {"agree": 3, "disagree": 0, "too_close_to_tell": 3}}, "HISS against HSE06": {"on_each_member's_sign": {"agree": 4, "disagree": 0}, "on_each_pair's_order": {"agree": 3, "disagree": 0, "too_close_to_tell": 3}, "mean_difference": 0.065, "mean_absolute_difference_as_percent_of_the_mean_size": 4.8, "mean_absolute_difference_in_changes_between_members_as_percent_of_their_mean_size": 2.5}, "r²SCAN against HSE06": {"on_each_member's_sign": {"agree": 4, "disagree": 0}, "on_each_pair's_order": {"agree": 3, "disagree": 0, "too_close_to_tell": 3}, "mean_difference": -0.0825, "mean_absolute_difference_as_percent_of_the_mean_size": 6.1, "mean_absolute_difference_in_changes_between_members_as_percent_of_their_mean_size": 10.5}}}, {"quantity": "the formation energy of charge −1, in eV, from the site with its H, with atoms exchanged with their elements and the Fermi level at the valence edge of Si", "methods_and_checks": ["Plane-wave PAW DFT, with waves that fade out about a cutoff of 510 eV and end at 561, the one k-point (¼, ¼, ¼) and 0.01 eV of Gaussian smearing. The meta-GGA r²SCAN and the screened hybrid HSE06 each relaxed all the atoms, at a fixed lattice. Each cell is a periodic stack of 200 to 350 atoms or so, and a charge's images are corrected for in a model of layered dielectrics. Each charge has the lowest form that a search found near that site with the charge kept at the defect. Where a level lies outside the stack's gap, one of its charges is only metastable, and may lie several eV over a form that gives its carrier to the bands. A layer's band edges are calculated apart, in the same functional on a k-mesh, and lined up by the potential at its inner atoms. They are the bulk material's, and lack a thin layer's confinement, though a monolayer's are those of the lone sheet. A crystal's have r²SCAN's shift from spin–orbit coupling, which nothing else has, and a glass's lie in the tails of its bands. Against 10 measured levels of dangling bonds at Si and SiC under SiO₂, HSE06 was 0.58 eV off on average (28% of the gap). That failed our check, as it did no better between like cases than predicting no change. On Si its +1/0 levels were on average 0.31 eV too low (28%), and its 0/−1 levels 0.13 eV too high (12%). On SiC those of a C adatom over a second-layer C, which may not be the measured centre, were 2.01 eV too high (62%). Against 46 measured levels of main-group defects in bulk crystals, placed in the middle of such stacks' channels, HSE06 gave a value for 43, and was 0.13 eV off on average (7% of the gap). That missed our marks, but beat predicting no change between like cases. Against 24 measured levels of transition metals placed likewise, HSE06 was 0.18 eV off on average (13% of the gap). That passed our check. Against 9 measured levels in insulators, which are less surely assigned, HSE06 gave a value for 7, and was 0.54 eV off on average (8% of the insulator's calculated gap), mostly too low. That missed our marks, but beat predicting no change between like cases. Against 36 measured valence offsets at insulators, HSE06 was 0.73 eV off on average (36% of their size), mostly too low. That missed our marks, but beat predicting no change between like cases. HSE06's isotropic hyperfine couplings were a median of 22% from 9 measured ones. That missed our marks, but beat predicting no change between like cases."], "members": [{"member": "a dangling bond on N, backed by two Si, 0.2 Å into the Si from interface 2, Si(110) under nitrided SiO₂ (at H131)", "note": "In HSE06's charge +1 and 0 every held start rebonded, so that the defect left the site at which it was made, or spread into the glass. A level to a charge that stayed includes that rearrangement, which needn't be undone when the carrier returns.", "HSE06": 2.54, "HISS": 2.91, "r²SCAN": 2.13}, {"member": "a dangling bond on Si, backed by three O, 6.1 Å into the amorphous SiO₂ from interface 1, Si(110) under nitrided SiO₂ (at H133)", "note": "In HSE06 the search found a lower electronic state for charge −1, whose energy is given without a relaxation of its own. In charge +1 the atoms ended in different forms in HSE06 and r²SCAN, so part of their difference is one of structure. In HSE06 a small part of charge −1 lies in the stack's own bands. In HSE06 charge −1 has a partly filled orbital.", "HSE06": 4.01, "HISS": 4.53}, {"member": "a dangling bond on Si, backed by three Si (a centre of the Pb family), 0.8 Å into the Si from interface 1, Si(110) under nitrided SiO₂ (at H121)", "HSE06": 2.12, "HISS": 2.52, "r²SCAN": 1.79}, {"member": "a dangling bond on Si, backed by three Si (a centre of the Pb family), 1.0 Å into the Si from interface 2, Si(110) under nitrided SiO₂ (at H122)", "HSE06": 2.07, "HISS": 2.46, "r²SCAN": 1.75}], "agreement": {"margin": 0.05, "all methods": {"on_each_member's_sign": {"agree": 4, "disagree": 0}, "on_each_pair's_order": {"agree": 5, "disagree": 0, "too_close_to_tell": 1}}, "HISS against HSE06": {"on_each_member's_sign": {"agree": 4, "disagree": 0}, "on_each_pair's_order": {"agree": 5, "disagree": 0, "too_close_to_tell": 1}, "mean_difference": 0.42, "mean_absolute_difference_as_percent_of_the_mean_size": 15.6, "mean_absolute_difference_in_changes_between_members_as_percent_of_their_mean_size": 7.4}, "r²SCAN against HSE06": {"on_each_member's_sign": {"agree": 3, "disagree": 0}, "on_each_pair's_order": {"agree": 2, "disagree": 0, "too_close_to_tell": 1}, "mean_difference": -0.353, "mean_absolute_difference_as_percent_of_the_mean_size": 15.8, "mean_absolute_difference_in_changes_between_members_as_percent_of_their_mean_size": 19.1}}}]}